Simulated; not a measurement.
{"formula": "Rb2PaF7", "space_group": "C2/c", "property": "elastic stiffness", "method": {"name": "r²SCAN, from the stresses under strains of about 1% with the atoms relaxed, at 0 K", "program": "dft", "known_error": "In our tests of r²SCAN on semiconductors and insulators without moments, the bulk modulus was typically 6% from the measured one (167 crystals), and the shear modulus 4%, mostly too high (57), but no tested crystal had Pa."}, "notes": ["The constants are the independent ones, in Voigt's notation, with x along a and y in the plane of a and b.", "The first three moduli are a polycrystal's, as Hill's means of Reuss's and Voigt's bounds, and they give the sound speeds and the Debye temperature. The hydrostatic bulk modulus is a single crystal's, in the limit of zero pressure. The minimum conductivity is Cahill's estimate of what vibrations alone would carry in the same solid fully disordered, at high temperature, and isn't the crystal's.", "An elastically stable crystal can still have unstable vibrations.", "The values leave out spin–orbit coupling.", "The remaining notes are on the crystal's structure and ground state.", "Few compounds of Pa have been made, so a missing competing phase is likelier than usual.", "Where empty 5f levels set the gap, that in r²SCAN can be far narrower than a hybrid functional's, and we haven't tested it against measurement.", "With spin–orbit coupling a gap in r²SCAN is usually too narrow, so it needn't be nearer the real one than the gap without."], "caution": "Some of these results are doubtful; see the notes after them.", "values": {"bulk_modulus_GPa": 38.8, "shear_modulus_GPa": 13.7, "young_modulus_GPa": 36.8, "poisson_ratio": 0.34, "elastically_stable": true, "elastic_constants_GPa": {"C11": 57.5, "C12": 25.1, "C13": 32.3, "C22": 63.0, "C23": 23.3, "C33": 71.3, "C44": 14.4, "C55": 24.0, "C66": 4.8, "C15": -8.0, "C25": 3.6, "C35": -7.3, "C46": -0.2}, "density_g_per_cm3": 5.35, "hydrostatic_bulk_modulus_GPa": 38.4, "bulk_modulus_bounds_GPa": [38.4, 39.2], "shear_modulus_bounds_GPa": [11.4, 16.0], "universal_anisotropy_index": 2.1, "bulk_over_shear_modulus": 2.83, "young_moduli_along_x_y_z_GPa": [37.3, 47.9, 50.8], "linear_compressibilities_along_x_y_z_per_TPa": [10.1, 9.05, 6.9], "longitudinal_sound_speed_km_per_s": 3.27, "transverse_sound_speed_km_per_s": 1.6, "mean_sound_speed_km_per_s": 1.8, "debye_temperature_K": 210, "minimum_lattice_thermal_conductivity_W_per_m_K": 0.55}, "structure": {"cell": {"a": 14.114, "b": 6.972, "c": 8.208, "beta": 124.75}, "sites": [["Rb", "8f", 0.1723, 0.0093, 0.112], ["Pa", "4e", 0, 0.4733, 0.25], ["F", "4e", 0, 0.1563, 0.25], ["F", "8f", 0.073, 0.3712, 0.0798], ["F", "8f", 0.1102, 0.2864, 0.7911], ["F", "8f", 0.1713, 0.3821, 0.4872]], "relaxed_in": "r²SCAN", "starting_structure": "a measured one from the Crystallography Open Database"}, "ground_state": {"method": "r²SCAN", "program": "dft", "energy_above_hull_meV_per_atom": 0, "magnetic_order": "none"}, "notes_on_the_results": {"notes": ["The crystal is so anisotropic that its polycrystal's shear modulus, and what follows from that, is only a rough guide."]}, "run_times": {"this_property": ["r²SCAN relaxation in a fixed cell for the elastic constants, 9 runs (20 atoms, 72 k-points): from 26 s (3 steps) to 1.9 min (8 steps) on 16 vCPUs (AMD EPYC), summing to 9.4 min."]}}